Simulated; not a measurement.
{"formula": "MnCr2HfS6", "space_group": "R3", "property": "band gap", "method": {"name": "HSE06, without phonons or spin–orbit coupling, but for the values that name the coupling", "program": "dft", "known_error": "In our tests on 44 magnetic insulators of 3d metals, HSE06 missed the measured gap, mostly an edge of absorption, by 0.7 eV on average, and was usually too wide."}, "notes": ["The least direct gap is taken within one spin.", "HSE06's band edges were sought on its k-mesh, at points where the ground state's bands lie at or near their edges, and where its own levels pointed to a narrower gap. So a place that symmetry doesn't fix is usually taken from those bands, and is only rough.", "HSE06 can open a false gap in a magnetic chalcogenide, pnictide or intermetallic compound of V, Cr, Fe, Co or Ni that is really a metal, or make a real gap far too wide: in one of our tests three times the measured one.", "That is with the moments along c, and is only an estimate, since a magnet's band edges may be other states in the two methods.", "Coordinates of k are in the reciprocal axes of the conventional cell.", "The remaining notes are on the crystal's structure and ground state.", "r²SCAN can choose the wrong magnetic order, or give one to a crystal that really has none."], "values": {"band_gap_eV": 1.36, "gap_type": "between opposite spins", "valence_top_at": "near k = (0.2, 0, 0.5)", "conduction_bottom_at": "zone-boundary point k = (0, 0.5, 1)", "least_direct_gap_eV": 1.83, "least_direct_gap_at": "Γ", "band_gap_with_spin_orbit_eV": 1.36}, "structure": {"cell": {"a": 6.177, "c": 16.871}, "sites": [["Mn", "3a", 0, 0, 0], ["Cr", "3a", 0, 0, 0.1916], ["Cr", "3a", 0, 0, 0.6919], ["Hf", "3a", 0, 0, 0.5035], ["S", "9b", 0.0302, 0.6866, 0.2678], ["S", "9b", 0.0301, 0.3469, 0.7668]], "relaxed_in": "r²SCAN", "starting_structure": "a calculated one from the Alexandria database"}, "ground_state": {"method": "r²SCAN", "program": "dft", "energy_above_hull_meV_per_atom": 101, "band_gap_eV": 0.57, "band_gap_with_spin_orbit_eV": 0.57, "magnetic_order": "ferrimagnetic"}, "notes_on_the_results": {"notes": ["The valence top is in the minority spin, and the conduction bottom in the other.", "Spin–orbit coupling doesn't change the gap in r²SCAN on this structure, and so is taken not to change HSE06's."]}, "run_times": {"this_property": ["HSE06 single point with band energies (10 atoms, 50 k-points, bands at 3 k-points, spin-polarised): 49 s on 16 vCPUs (AMD EPYC)."]}}